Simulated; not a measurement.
{"defect": "a vacancy of N", "passivant": "H and F", "place": "1.2 Å into the amorphous Si₃N₄ from interface 1, the metal face, (0001), of Al₀.₂₅Ga₀.₇₅N under Si₃N₄", "stack": "Si₃N₄ on the polar faces of Al₀.₂₅Ga₀.₇₅N", "series": ["the passivants of one N vacancy (at N253, a vacancy of N) in a stack of Si₃N₄ on the polar faces of Al₀.₂₅Ga₀.₇₅N, by the passivant", "H and F, at the vacancy that N253 leaves in a stack of Si₃N₄ on the polar faces of Al₀.₂₅Ga₀.₇₅N, and in stacks of the same bonding, by the channel's share of Al"], "model": "The clean cell has 292 atoms and is 11.5 × 11.5 Å in the plane. It repeats 12 Å of Al₀.₂₅Ga₀.₇₅N and 11 Å of amorphous Si₃N₄, with no vacuum. In the plane the Al₀.₂₅Ga₀.₇₅N has r²SCAN's lattice constant of GaN (a = 3.184 Å). About a quarter of each plane's cations are Al, at random, but its band edges are an ordered alloy's. The film is one small network of about 3.0 g/cm³, which stands in for the glass. 10% of its atoms are H, which its band edges and permittivity leave out. Interface 1 has ten Ga–N and three Al–N bonds to the film. Interface 2 has seven N–Si bonds to the film, with three threefold N atoms left unbonded to it. Both faces' bonding was chosen by counting electrons, to fill every bond and to offset the crystal's polarisation. In r²SCAN the highest filled level, which lies mostly on N in the film, is 0.5 eV over the channel's valence edge. The cell has one twofold N atom, five fourfold N atoms and one fivefold Si atom. The cell has the bonds of a model of Si₃N₄ on the polar faces of GaN. That is one of 48 networks that were annealed by switching bonds under a model of springs, with 21 H atoms on chosen sorts of site. The learned potential PET-MAD relaxed the lowest, and r²SCAN chose among eight for a low energy, a clean gap, a small field in the channel and a usual density. The cell was aged until 47 anneals and pushes with PET-MAD proposed nothing that r²SCAN put 0.01 eV lower. r²SCAN then relaxed its atoms and its period. A real interface has many local structures, and this is only one.", "method": "Plane-wave PAW DFT in our DFT code, with waves that fade out about a cutoff of 510 eV and end at 561, the one k-point (¼, ¼, ¼) and 0.01 eV of Gaussian smearing. The meta-GGA r²SCAN and the screened hybrid HSE06 each relaxed all the atoms, at a fixed lattice. The learned potential PET-MAD, which knows no charge, relaxed 72 starts of the bare defect and 56 with the passivant, and proposed their forms. Rough neutral single points, and then the relaxed states' orbitals, suggested which charges could be stable with the Fermi level between about 0.0 and 5.1 eV on HSE06's scale below. No charge past ±4 was tried, nor past ±2 in a cell that differs from the clean one only by an O atom or an added H. r²SCAN relaxed the likeliest forms, and any that were built by rule, with the charge +3, +2, +1, 0, −1, −2, −3 or −4 when bare and +3, +2, +1 or 0 with the passivant. In each charge that the bare defect or the passivated one held, it also relaxed any new form among the lowest two that another learned potential found from those forms and 32 or more distortions. For the bare and the passivated defect that search had two rounds, whose starts and forms are counted together, repeats included. The second had more and other distortions, and handed up to twice as many forms to r²SCAN. HSE06 relaxed the lowest of them, and further starts. Each charge's lowest state was then solved again with a free spin and a search for lower electronic states. A charge counts only if it stays at the defect, and its periodic images are removed by this study's own solution of Komsa and Pasquarello's model for layered dielectrics. The single points are only of the charges that HSE06 holds. So small a cell can't show a shallow level. A layer's band edges are calculated apart, in the same functional on a k-mesh, and lined up by the potential at its inner atoms. They are the bulk material's, and lack a thin layer's confinement, though a monolayer's are those of the lone sheet. A crystal's have r²SCAN's shift from spin–orbit coupling, which nothing else has, and a glass's lie in the tails of its bands. No energy has vibrations or temperature.", "known_errors": "Against 10 measured activation energies of H₂'s reaction with dangling bonds and of the H's loss, with zero-point terms, HSE06 was 0.35 eV off on average (16% of their size). That missed our marks, but beat predicting no change between like cases. The others' mean misses were: HISS 0.36 eV (17%), r²SCAN 0.39 eV (18%). At the Si and Ge of a channel, its barriers counted from H₂ in the gas were on average 0.33 eV too low (21%), and its energies to free an H atom 0.48 eV too high (18%). Some of the measured barriers count from H₂ dissolved in the oxide, which could move that first error by 0.1 eV (6%) either way. Those are all in Si, SiGe, SiC or SiO₂, and no other material's, passivant's or step's energy was checked. r²SCAN's anharmonic X–H stretches were on average 2.6% from 12 measured ones, some of them on free surfaces. That failed our check, as it did no better between like cases than predicting no change. Against 10 measured levels of dangling bonds at Si and SiC under SiO₂, HSE06 was 0.58 eV off on average (28% of the gap). That failed our check, as it did no better between like cases than predicting no change. On Si its +1/0 levels were on average 0.31 eV too low (28%), and its 0/−1 levels 0.13 eV too high (12%). On SiC those of a C adatom over a second-layer C, which may not be the measured centre, were 2.01 eV too high (62%). On the hollow site, which was tried afterwards, its +1/0 level was 0.43 eV too low (13%), and its 0/−1 level 0.92 eV too high (28%). Against 46 measured levels of main-group defects in bulk crystals, placed in the middle of such stacks' channels, HSE06 gave a value for 43, and was 0.13 eV off on average (7% of the gap). That missed our marks, but beat predicting no change between like cases. Against 24 measured levels of transition metals placed likewise, HSE06 was 0.18 eV off on average (13% of the gap). That passed our check. Against 9 measured levels in insulators, which are less surely assigned, HSE06 gave a value for 7, and was 0.54 eV off on average (8% of the insulator's calculated gap), mostly too low. That missed our marks, but beat predicting no change between like cases. Against 36 measured valence offsets at insulators, HSE06 was 0.73 eV off on average (36% of their size), mostly too low. That missed our marks, but beat predicting no change between like cases. HSE06's isotropic hyperfine couplings were a median of 22% from 9 measured ones. That missed our marks, but beat predicting no change between like cases. This stack's HSE06 barrier for holes from Al₀.₂₅Ga₀.₇₅N into amorphous Si₃N₄, at its (0001) face, is 0.83 eV (19% of the latter layer's calculated gap) under one laboratory's measurement. This stack's HSE06 barrier for electrons from Al₀.₂₅Ga₀.₇₅N into amorphous Si₃N₄, at its (0001) face, is 0.70 eV (94%) over one laboratory's measurement. At the nitride's K centre (a dangling bond on Si with three N behind it), HSE06 had the neutral's spin on that Si, as measured, at 6 of 6 sites, and the measured negative U at 2 of 6 sites (with no value at 1). The mean of its two levels was 1.22 eV too low (27% of the gap). This is no independent check. A 4×4 k-mesh moved r²SCAN's formation energies of seven defects by up to 0.03 eV (about 1%) in a stack on Si that is 12 Å wide, and a Si vacancy's by 0.18 eV (about 5%) in one of 11 Å. The search for forms had one round unless the method says two, and it can miss a lower one, above all in a glass. After one round, a harder search put some charge over 0.1 eV lower in r²SCAN in 18 of 70 random defects, by 0.55 eV on average (19% of those formation energies) and up to 1.3. After two, a third round did so in 8 of 50 others, by 0.47 eV on average (23% of those formation energies) and up to 1.0. A state with fewer than two unpaired electrons had our DFT code's light search for lower electronic states, and its standard one lowered none of 180 such states. In 139 defects, VASP's r²SCAN levels on the same structures differed by 0.02 eV on average (0.8% of the first layer's HSE06 gap). In 73 cases drawn at random, a wider search from another seed found a passivated form over 0.1 eV lower in r²SCAN for 21, by up to 3.44 eV (74% of its binding energy). In 69 cases, VASP's r²SCAN binding energy on the same structures differed by 0.03 eV on average (0.5%).", "notes": ["In HSE06 the valence band of amorphous Si₃N₄ reaches into the gap of Al₀.₂₅Ga₀.₇₅N, to 0.69 eV, so a level or a Fermi level under that lies in that band.", "Bare: A level within about 1 eV of an edge of amorphous Si₃N₄ may be that of a carrier which the glass traps by itself, beside the defect.", "With the passivant: A level within about 1 eV of an edge of amorphous Si₃N₄ may be that of a carrier which the glass traps by itself, beside the defect."], "conventions": "Edges, levels and orbitals count from each functional's own valence edge of Al₀.₂₅Ga₀.₇₅N, where that layer comes nearest to the bare defect. A built-in field makes that edge vary with depth, which moves any energy that changes the charge. A binding energy is what it takes to remove the passivant, and a reaction energy is negative where passivation gives energy off. An energy at an edge or at mid-gap has the Fermi level there in Al₀.₂₅Ga₀.₇₅N, and each defect in its lowest held charge. Atoms keep their numbers in the clean stack, added ones follow those, and z runs across the layers. Each near atom is at its periodic image nearest the defect, so a bond may cross the cell's edge. An IAO charge is an atom's charge in our DFT code's intrinsic atomic orbitals.", "band_edges_eV": {"HSE06": {"Al₀.₂₅Ga₀.₇₅N": {"valence": 0.0, "conduction": 3.72}, "amorphous Si₃N₄": {"valence": 0.69, "conduction": 5.13}}, "HISS": {"Al₀.₂₅Ga₀.₇₅N": {"valence": 0.0, "conduction": 4.6}, "amorphous Si₃N₄": {"valence": 0.62, "conduction": 5.89}}, "TASK": {"Al₀.₂₅Ga₀.₇₅N": {"valence": 0.0, "conduction": 3.68}, "amorphous Si₃N₄": {"valence": 0.77, "conduction": 5.28}}, "r²SCAN": {"Al₀.₂₅Ga₀.₇₅N": {"valence": 0.0, "conduction": 2.9}, "amorphous Si₃N₄": {"valence": 0.75, "conduction": 4.3}}, "G₀W₀ from HSE06, in the bulk crystal, on HSE06's scale, with no like correction to the defect's levels": {"known_error": "G₀W₀'s edges aren't shown to be better than the hybrids'. It has no vertex terms or vibrations, its gap of Si is 1.41 eV, or 26% over the 1.12 measured at room temperature, and a start from r²SCAN made seven crystals' gaps 6 to 15% narrower.", "Al₀.₂₅Ga₀.₇₅N": {"valence": -0.83, "conduction": 3.66}}}, "binding_energy_eV": {"against a free H atom and a free F atom": {"with both in charge +3": {"HSE06": 9.02, "HISS": 9.24, "r²SCAN": 9.29}, "with both in charge +1": {"HSE06": 7.81, "HISS": 8.23, "r²SCAN": 8.09}, "at the valence edge": {"HSE06": 9.02, "HISS": 9.24, "r²SCAN": 9.29}, "at mid-gap": {"HSE06": 7.81, "HISS": 8.23, "r²SCAN": 8.09}, "at the conduction edge": {"HSE06": 6.44, "HISS": 6.05, "r²SCAN": 7.18}}}, "reaction_energy_at_mid-gap_eV": {"exchanging atoms with H₂ molecules and F₂ molecules": {"HSE06": -4.76, "HISS": -5.32, "r²SCAN": -4.9}, "from HF": {"HSE06": -1.86, "HISS": -2.28, "r²SCAN": -2.08}}, "effect on the gap of Al₀.₂₅Ga₀.₇₅N": {"bare, it has a deep level in the gap; with the passivant, it has a deep level in the gap": ["HSE06", "HISS", "TASK", "r²SCAN"]}, "lowest_held_charges_as_the_Fermi_level_rises_through_that_gap": {"bare": {"HSE06": ["+3", "+1", "0", "−1"], "HISS": ["+3", "+1", "0", "−1"], "TASK": ["+3", "+1", "0", "−1"], "r²SCAN": ["+3", "+1", "0", "−1"]}, "passivated": {"HSE06": ["+3", "+1"], "HISS": ["+3", "+1"], "TASK": ["+3", "+1"], "r²SCAN": ["+3", "+1"]}}, "charge_transition_levels_eV": {"bare": {"+3/+2, which are never the lowest together in HSE06": {"HSE06": 1.35, "HISS": 1.8, "TASK": 0.81, "r²SCAN": 0.69}, "+3/+1": {"HSE06": 1.03, "HISS": 1.45, "TASK": 0.48, "r²SCAN": 0.42}, "+2/+1, which are never the lowest together in HSE06": {"HSE06": 0.72, "HISS": 1.09, "TASK": 0.15, "r²SCAN": 0.15}, "+1/0": {"HSE06": 2.93, "HISS": 3.39, "TASK": 2.59, "r²SCAN": 2.34}, "0/−1": {"HSE06": 3.15, "HISS": 3.63, "TASK": 2.73, "r²SCAN": 2.56}}, "passivated": {"+3/+1": {"HSE06": 1.64, "HISS": 1.95, "TASK": 1.15, "r²SCAN": 1.02}}}, "agreement_of_the_functionals": {"spread_of_the_binding_energy_at_mid-gap": "0.42 eV, or 5% of HSE06's binding energy", "all_give_the_reaction_with_the_elements_one_sign": true}, "bare_at_mid-gap_in_HSE06": [{"charge": "+1", "net_spin_moment_mu_B": 0, "atoms": [{"atom": "Si211", "bonds_angstrom": {"N276": 1.704, "N275": 1.74, "N151": 1.791}, "bond_angles_degrees": [109.9, 110.2, 116.5], "iao_charge": 1.22, "iao_charge_in_the_clean_stack": 1.47}, {"atom": "Si198", "bonds_angstrom": {"N243": 1.705, "N238": 1.723, "N262": 1.749}, "bond_angles_degrees": [103.0, 107.1, 125.3], "iao_charge": 1.24, "iao_charge_in_the_clean_stack": 1.47}, {"atom": "Ga149", "bonds_angstrom": {"N135": 1.95, "N133": 1.957, "N123": 1.973}, "bond_angles_degrees": [107.6, 109.9, 110.8], "iao_charge": 0.58, "iao_charge_in_the_clean_stack": 0.84}], "distances_across_the_defect_angstrom": {"Si198–Ga149": 2.87, "Si211–Ga149": 2.88, "Si211–Si198": 3.05}, "largest_move_of_a_host_atom_angstrom": {"within 5 Å": 0.15, "beyond": 0.04}, "localised_orbitals": [{"eV": 3.55, "spin": "both", "filling": 0.0, "share_on_the_near_atoms": 0.84, "largest_shares": {"Si211": 0.25, "Si198": 0.23, "Ga149": 0.08, "N276": 0.07}}, {"eV": 4.41, "spin": "both", "filling": 0.0, "share_on_the_near_atoms": 0.35, "largest_shares": {"Ga149": 0.09, "Si198": 0.06, "Si211": 0.04, "N135": 0.04}}], "included_correction_for_periodic_images_eV": 0.12}], "passivated_in_HSE06": [{"charge": "+3", "net_spin_moment_mu_B": 0, "atoms": [{"atom": "H293", "bonds_angstrom": {"N290": 1.038}, "iao_charge": 0.31}, {"atom": "F294", "bonds_angstrom": {"Si198": 1.662, "Ga149": 2.107}, "bond_angles_degrees": [122.4], "iao_charge": -0.47}, {"atom": "Si211", "bonds_angstrom": {"N276": 1.672, "N275": 1.713, "N151": 1.854, "N286": 2.048}, "bond_angles_degrees": [84.3, 107.3, 108.0, 108.3, 115.4, 131.7], "iao_charge": 1.47, "iao_charge_in_the_clean_stack": 1.47}, {"atom": "Si198", "bonds_angstrom": {"F294": 1.662, "N238": 1.701, "N243": 1.705, "N262": 1.723}, "bond_angles_degrees": [99.9, 105.0, 107.5, 107.8, 110.5, 125.5], "iao_charge": 1.59, "iao_charge_in_the_clean_stack": 1.47}, {"atom": "Ga149", "bonds_angstrom": {"N133": 1.895, "N135": 1.896, "N123": 1.901, "F294": 2.107}, "bond_angles_degrees": [92.1, 92.9, 111.9, 116.0, 118.0, 118.8], "iao_charge": 0.94, "iao_charge_in_the_clean_stack": 0.84}], "distances_across_the_defect_angstrom": {"Si198–Ga149": 3.31, "Si211–Si198": 3.97, "Si211–Ga149": 4.12}, "new_bonds_angstrom": {"Ga149–F294": 2.11, "Si198–F294": 1.66, "Si211–N286": 2.05, "N290–H293": 1.04}, "largest_move_of_a_host_atom_angstrom": {"within 5 Å": 1.09, "beyond": 0.3}, "included_correction_for_periodic_images_eV": 0.98}, {"charge": "+1", "net_spin_moment_mu_B": 0, "atoms": [{"atom": "H293", "bonds_angstrom": {"Si211": 1.451}, "iao_charge": -0.18}, {"atom": "F294", "bonds_angstrom": {"Si198": 1.666}, "iao_charge": -0.49}, {"atom": "Si211", "bonds_angstrom": {"H293": 1.451, "N276": 1.703, "N275": 1.747, "N151": 1.804}, "bond_angles_degrees": [100.5, 104.3, 104.3, 110.2, 111.2, 123.3], "iao_charge": 1.29, "iao_charge_in_the_clean_stack": 1.47}, {"atom": "Si198", "bonds_angstrom": {"F294": 1.666, "N238": 1.686, "N243": 1.696, "N262": 1.731}, "bond_angles_degrees": [92.9, 101.1, 111.0, 112.0, 116.0, 120.3], "iao_charge": 1.57, "iao_charge_in_the_clean_stack": 1.47}, {"atom": "Ga149", "bonds_angstrom": {"N133": 1.904, "N135": 1.905, "N123": 1.919}, "bond_angles_degrees": [115.7, 116.4, 118.0], "iao_charge": 0.92, "iao_charge_in_the_clean_stack": 0.84}], "distances_across_the_defect_angstrom": {"Si198–Ga149": 3.26, "Si211–Ga149": 3.39, "Si211–Si198": 3.48}, "new_bonds_angstrom": {"Si198–F294": 1.67, "Si211–H293": 1.45}, "largest_move_of_a_host_atom_angstrom": {"within 5 Å": 0.34, "beyond": 0.06}, "localised_orbitals": [{"eV": 5.06, "spin": "both", "filling": 0.0, "share_on_the_near_atoms": 0.42, "largest_shares": {"Ga149": 0.13, "H293": 0.08, "N123": 0.05, "N135": 0.03}}], "included_correction_for_periodic_images_eV": 0.11, "near_atoms_angstrom": {"H293": [0.73, -0.4, 0.11], "F294": [-0.78, 0.63, -0.18], "Si198": [-1.76, -0.5, 0.56], "Ga149": [0.16, -0.12, -2.05], "Si211": [1.6, -1.38, 0.75], "N243": [-1.62, -2.09, -0.01], "N262": [-1.46, -0.14, 2.23], "N135": [0.63, 1.72, -2.23], "N275": [1.19, -1.29, 2.44], "N151": [0.97, -2.9, 0.03], "N133": [-1.61, -0.64, -2.52], "N238": [-3.17, 0.23, 0.0], "H156": [-0.64, 3.0, 0.92], "N123": [1.54, -1.39, -2.45], "N276": [3.16, -1.01, 0.15], "Si225": [-0.12, -0.47, 3.29], "N240": [3.03, 1.72, 0.39], "Ga150": [-0.83, 2.99, -1.67], "Ga147": [-3.0, 0.57, -1.88], "N155": [-1.39, 3.48, 0.37], "Al141": [3.26, -0.98, -1.75]}}], "hydrogen's_vibrations_in_r²SCAN": {"charge": "+1", "stretches_with_only_that_bond's_atoms_moving_per_cm": [{"bond": "Si211–H293", "length_angstrom": 1.452, "with_H": {"harmonic": 2459, "anharmonic_fundamental": 2420}, "with_D": {"harmonic": 1769, "anharmonic_fundamental": 1749}}]}, "higher_forms_with_the_passivant": {"charge +3": {"r²SCAN": [{"eV_higher": 0.08, "net_spin_moment_mu_B": 0, "new_bonds_angstrom": {"Ga149–F294": 2.13, "Si198–F294": 1.64, "Si211–N286": 2.04, "N243–H293": 1.03}}, {"eV_higher": 0.61, "net_spin_moment_mu_B": 0, "new_bonds_angstrom": {"Ga149–F294": 2.11, "Si198–F294": 1.69, "Si211–N286": 1.91, "N276–H293": 1.03}}]}, "charge +1": {"HSE06": [{"eV_higher": 0.14, "net_spin_moment_mu_B": 0, "new_bonds_angstrom": {"Si198–H293": 1.49, "Si211–F294": 1.62}}], "r²SCAN": [{"eV_higher": 0.14, "net_spin_moment_mu_B": 0, "new_bonds_angstrom": {"Si198–H293": 1.49, "Si211–F294": 1.62}}, {"eV_higher": 0.74, "net_spin_moment_mu_B": 0, "new_bonds_angstrom": {"Si198–F294": 1.66, "Si211–H293": 1.45, "Si215–N238": 2.03}, "broken_bonds_angstrom": {"Si215–N278": 2.84}}, {"eV_higher": 0.97, "net_spin_moment_mu_B": 0, "new_bonds_angstrom": {"Si198–F294": 1.67, "N243–H293": 1.03}}]}}, "charges_tried_and_not_held_with_the_passivant": {"HSE06": {"+2": "an electron lay in the stack's own empty states, wholly or in part", "0": "an electron lay in the stack's own empty states, wholly or in part"}, "r²SCAN": {"+2": "the charge or a change of bonds went elsewhere in the stack", "0": "an electron lay in the stack's own empty states, wholly or in part"}}, "run_times": ["r²SCAN relaxation in our DFT code, 36 runs (291 to 292 atoms): 58 to 927 s each on 16 vCPUs (AMD EPYC, Intel Xeon).", "search of the defect's forms with the learned potential PET-MAD, 4 runs (291 to 293 atoms): 294 to 396 s each on 16 vCPUs (AMD EPYC, Intel Xeon).", "r²SCAN single point with a search for lower states in our DFT code, 7 runs (291 to 292 atoms): 137 to 344 s each on 16 vCPUs (AMD EPYC).", "r²SCAN rough single points on the proposed forms in our DFT code, 12 runs (291 to 293 atoms): 41 to 214 s each on 16 vCPUs (AMD EPYC, AMD EPYC 9755, Intel Xeon, Intel Xeon 6975P-C, Intel Xeon Platinum 8488C).", "relaxations with a learned potential, and not DFT, 14 runs (291 to 293 atoms): 6 to 18 s each on one shared H100.", "HSE06 relaxation in our DFT code, 4 runs (291 to 292 atoms): 342 to 545 s each on 16 vCPUs (AMD EPYC).", "HSE06 single point with a search for lower states in our DFT code, 5 runs (291 to 292 atoms): 37 to 100 s each on one H200.", "HSE06 relaxation in our DFT code, 4 runs (291 atoms): 17 to 34 s each on one H200.", "HSE06 single point with a search for lower states in our DFT code, 3 runs (291 to 293 atoms): 38 to 44 s each on one H100.", "HISS single point with a search for lower states in our DFT code, 5 runs (291 to 293 atoms): 51 to 67 s each on one H100.", "HISS single point with a search for lower states in our DFT code, 3 runs (291 to 292 atoms): 49 to 59 s each on one H200.", "TASK single point with a search for lower states in our DFT code, 6 runs (291 to 292 atoms): 134 to 431 s each on 16 vCPUs (AMD EPYC).", "r²SCAN relaxation in our DFT code, 17 runs (293 atoms): 12 to 47 s each on one H100.", "r²SCAN single point with a search for lower states in our DFT code, 3 runs (293 atoms): 13 to 18 s each on one H100.", "HSE06 relaxation in our DFT code, 5 runs (293 atoms): 17 to 48 s each on one H100.", "TASK single point with a search for lower states in our DFT code, 2 runs (293 atoms): 16 to 20 s each on one H100.", "r²SCAN displacements of hydrogen in our DFT code (293 atoms): 388 s on 16 vCPUs (AMD EPYC 9755)."]}